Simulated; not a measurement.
{"kind": "a ferroelectric domain wall's energy and its barrier to moving", "material": "ZrO₂", "phase": "the polar orthorhombic phase (Pca2₁), with its long axis a, its polar and spacer layers of oxygen stacked along b, and its polar axis c. Its non-polar parent is taken as the cubic fluorite", "condition": "a bulk crystal strained across its polar axis, by −3% in both directions, with c relaxed, as in a film", "wall": "180° wall on (010), with the tetragonal pattern reversed and the polar layers shifted by half a cell", "domains": "B is A under the operation (−a,−b,−c) about a cation's site of the cubic fluorite. The tetragonal pattern is the oxygen columns' alternating shift along a.", "route": "As the wall moves, each oxygen stays within its own tetrahedron of cations.", "method": "Plane-wave PAW DFT at 0 K, with no applied field and no zero-point energy, in our DFT code, whose builds are named with the runs below. The main method is r²SCAN+rVV10, on whose forces the structures were relaxed. The periodic cell has 132 sites and two walls, and is 54 Å long. Its first two vectors are the single domain's, and its third was free, under that domain's own stress, so that the energies are enthalpies. The two domains were joined at a plane and relaxed. After a first, narrower search, the learned potential PET-MAD relaxed 180 shaken or shifted copies of one wall, in 2 rounds that each began from the lowest form so far. DFT relaxed 4 forms, that of the first search included, each with the second wall made an image of the first, and the wall's energy is half of the cell's excess. A form was barred if it changed the middle of a domain, moved the wall, left over 11.5 Å with no polar row, had a monoclinic layer or reversed the polarisation more than once. The step is a climbing elastic band of 15 images, on which one wall moves by 4.91 Å to its next like place, everywhere at once. DFT began from a band that other functionals had found for this wall, here or in a like crystal, with steps that PET-MAD proposed. For those starts and steps, a rough term for long-range electric fields was added to the potential. r²SCAN and PBEsol each relaxed the main method's form again, on its own relaxed crystal's lattice, and its band too if that form lasted. The values in LDA and HSE06 are single points on the main method's structures, stretched to each one's own lattice, which tend to agree better than separate relaxations would. Our DFT code's energies are on a 4×4×1 k-mesh through Γ, where the relaxations had it shifted, at a cutoff of 540 eV (510 in HSE06). Its search for lower electronic states was on for each of those points, which were closed shells, without spin. A real wall moves far more easily, by small nuclei and with the help of heat.", "numerical_checks": "In a few early wurtzites and PbTiO₃, VASP's wall energies and barriers on the same structures lay within 3% of these. In 19 walls a search three times as wide changed no energy by over 0.1%, and lowered no barrier by over 3.4 mJ/m² (7%). In short cells of 17 wurtzites and PbTiO₃ the RPA's wall energies lay 3 to 14% over r²SCAN's, and its barriers within 9%. In AgI, CuI and CuBr its energies were 25 to 290% higher, and its barriers up to 41%. In nine fluorites its energies lay within 3%, but for the Pbca wall's, which were about 10 mJ/m² (35 to 71%) lower, and its barriers were up to 54% higher. In longer cells GaN's values moved by under 1%, and the energy and barrier of PbTiO₃'s 90° wall by 1.5 and 11%.", "series": ["The 180° wall on (010), with the tetragonal pattern reversed and the polar layers shifted by half a cell, moving so that each oxygen stays within its own tetrahedron of cations, in bulk ZrO₂ that is strained across its polar axis, changing the biaxial strain"], "lab_check": "No measured wall energy, barrier or binding energy was found for HfO₂ or ZrO₂, so these values are unchecked. Of the first twelve 180° walls calculated in Hf₀.₅Zr₀.₅O₂, the main method's lowest is the one that is locally Pbca, which is the one that has been imaged (PMC8814215). That is a weak test, since earlier calculations agree. A preprint's line scans find more La at two of HfO₂'s walls than in the domains (arXiv:2603.15041), and our mark, set beforehand, was that La paired with a vacancy binds by over 0.05 eV at more than half of the walls. It does so at four of the six that were calculated, one of them by only 0.07 eV, and the other two give no binding, since the vacancy hops. That too is weak, as it tests only a sign, and our rule for telling a hop was settled after those runs.", "doubts": ["A step of this wall has several routes, often within about a tenth of each other, which the methods rank differently. All follow the main method's here, so another's own barrier can be lower, the LDA's perhaps by a third.", "Some of these results are doubtful; see the notes after them."], "wall_energy_mJ_per_m2": {"r²SCAN+rVV10": 178.5, "r²SCAN": 183.0, "PBEsol": 151.2, "LDA": 116.8, "HSE06": 175.0}, "barrier_to_one_step_mJ_per_m2": {"r²SCAN+rVV10": 273.6, "r²SCAN": 265.8, "PBEsol": 252.7, "LDA": 234.9, "HSE06": 247.2}, "agreement": "The methods agree on the sign of the wall's energy, and span 36% of the largest value. The methods agree on the sign of the barrier, and span 14% of the largest value.", "frame": "The wall lies in the xy plane, with the domain A above it and B below, and a step moves it upwards, so that B grows. From the non-polar parent, A's cations are shifted against its anions towards +x, and B's towards −x, and at a 90° wall both towards +z as well. A row is a line of atoms along x.", "in_r²SCAN+rVV10": {"single_domain": {"lattice_Å": {"a": 5.113, "b": 4.909, "c": 5.19}, "tensile_stress_GPa": {"a": -15.9, "b": -14.5, "c": 0.0}, "change_of_polarisation_as_the_wall_passes_by_Berry_phases_µC_per_cm2": 128.5}, "expansion_across_the_wall_pm": 4, "offset_of_A's_cation_lattice_from_B's_along_x_and_y_pm": [-9, 0], "rows_across_the_wall": {"columns": "element, height above the wall (Å), shift along x (Å) from the middle of its four cations in the cubic parent", "rows": ["O -7.1 -0.001", "O -7.1 -0.001", "O -4.7 0.652", "O -4.7 0.665", "O -2.2 0.015", "O -2.2 -0.016", "O 0.2 -0.645", "O 0.2 -0.622", "O 2.7 0.022", "O 2.7 -0.033", "O 5.1 -0.536", "O 5.1 0.104", "O 7.6 0.104", "O 7.6 -0.522"]}, "bonds_and_charges": {"about": "An ion's neighbours are the counter-ions within 1.27 times the mean of its three shortest bonds.", "in_a_domain": {"Zr": {"ions_by_number_of_neighbours": {"7": 4}, "shortest_mean_longest_bond_Å": [2.007, 2.135, 2.209], "least_and_most_Bader_charge": [2.68, 2.68]}, "O": {"least_and_most_Bader_charge": [-1.35, -1.33]}}, "within_2.9_Å_of_the_wall": {"O": {"least_and_most_Bader_charge": [-1.36, -1.33]}, "Zr": {"ions_by_number_of_neighbours": {"7": 4}, "shortest_mean_longest_bond_Å": [2.003, 2.135, 2.206], "least_and_most_Bader_charge": [2.68, 2.68]}}, "the_same_at_the_top_of_the_step": {"Zr": {"ions_by_number_of_neighbours": {"7": 4, "8": 2}, "shortest_mean_longest_bond_Å": [2.016, 2.171, 2.386], "least_and_most_Bader_charge": [2.69, 2.71]}, "O": {"least_and_most_Bader_charge": [-1.36, -1.33]}}}, "step": {"wall's_area_in_the_cell_Å2": 26.5, "images'_energies_meV": [0, 62, 69, 151, 189, 276, 199, 241, 336, 381, 453, 293, 130, 145, 57, 52, -8], "share_of_the_step's_dipole_by_formal_charges": [0.0, -0.1, -0.12, -0.13, 0.12, 0.33, 0.45, 0.51, 0.57, 0.65, 0.72, 0.86, 0.96, 0.85, 0.88, 0.93, 1.0], "furthest_move": "O, by 1.87 Å", "order": "The cell's 2 moving rows go one after another."}}, "in_r²SCAN": {"lattice_Å": {"a": 5.127, "b": 4.92, "c": 5.202}, "tensile_stress_GPa": {"a": -15.4, "b": -14.4, "c": 0.0}, "change_of_polarisation_as_the_wall_passes_by_Berry_phases_µC_per_cm2": 125.6}, "in_PBEsol": {"lattice_Å": {"a": 5.099, "b": 4.899, "c": 5.18}, "tensile_stress_GPa": {"a": -15.4, "b": -14.0, "c": 0.0}, "change_of_polarisation_as_the_wall_passes_by_Berry_phases_µC_per_cm2": 128.9}, "band_edges": {"about": "On the k-mesh, with the potentials lined up in the middles of the domains.", "r²SCAN+rVV10": {"gap_of_a_single_domain_eV": 4.304, "gap_of_the_cell_with_walls_eV": 3.865, "shifts_of_its_valence_and_conduction_edges_eV": [0.38, -0.06]}, "HSE06": {"gap_of_a_single_domain_eV": 5.443, "gap_of_the_cell_with_walls_eV": 4.957, "shifts_of_its_valence_and_conduction_edges_eV": [0.43, -0.06]}}, "structure_in_r²SCAN+rVV10": {"about": "The atoms within 5.5 Å of the plane where the domains were joined, in Å.", "cell": [[5.19, 0.0, 0.0], [0.0, 5.113, 0.0], [0.0, 0.0, 54.065]], "atoms": ["Zr 0.049 -0.169 -5.096", "Zr 2.644 2.725 -5.096", "O 1.994 1.937 -3.363", "O 4.590 0.619 -3.363", "O 2.007 4.490 -4.178", "O 4.603 3.179 -4.178", "Zr 0.040 2.383 -2.446", "Zr 2.635 0.173 -2.447", "O 1.321 1.216 -1.086", "O 3.917 1.340 -1.086", "O 1.291 3.899 -1.574", "O 3.886 3.770 -1.574", "Zr -0.022 -0.172 -0.213", "Zr 2.573 2.728 -0.213", "O 0.615 0.633 1.507", "O 3.211 1.924 1.507", "O 0.638 3.188 0.719", "O 3.234 4.482 0.719", "Zr -0.053 2.394 2.435", "Zr 2.542 0.164 2.435", "O 1.281 1.369 3.759", "O 3.876 1.189 3.760", "O 1.226 3.881 3.393", "O 3.822 3.790 3.393", "Zr -0.024 -0.144 4.734", "Zr 2.571 2.702 4.734"]}, "notes_on_the_results": {"doubts": ["In r²SCAN+rVV10: Even in the middles of the domains, atoms lie up to 0.05 Å from the perfect crystal's places, so the two walls may feel each other.", "In r²SCAN+rVV10, 1 of the forms relaxed into a barred structure that lies lower, so this wall is only metastable."]}, "run_times": ["r²SCAN+rVV10 relaxation of the unit cell in our DFT code, with starts or steps proposed by the learned potential PET-MAD, and its Berry phases, 4 runs (12 atoms): 42 to 91 s each on 8 vCPUs (AMD EPYC).", "r²SCAN+rVV10 relaxations and elastic bands of a clean wall in our DFT code, with starts or steps proposed by the learned potential PET-MAD and a rough term for long-range fields, 2 runs (132 atoms): 5,221 to 9,364 s each on 16 vCPUs (AMD EPYC).", "search for a wall's forms by the learned potential PET-MAD, with a rough term for long-range fields, 4 runs (132 atoms): 527 to 942 s each on 16 vCPUs (AMD EPYC, Intel Xeon).", "r²SCAN+rVV10 relaxation of a clean wall in our DFT code, with starts or steps proposed by the learned potential PET-MAD, 11 runs (132 atoms): 193 to 611 s each on 16 vCPUs (AMD EPYC, Intel Xeon).", "PBEsol relaxation of the unit cell in our DFT code, with starts or steps proposed by the learned potential PET-MAD, and its Berry phases, 4 runs (12 atoms): 51 to 95 s each on 8 vCPUs (AMD EPYC).", "PBEsol relaxations and elastic bands of a clean wall in our DFT code, with starts or steps proposed by the learned potential PET-MAD and a rough term for long-range fields, 2 runs (132 atoms): 4,388 to 10,048 s each on 16 vCPUs (AMD EPYC).", "search for a wall's paths by the learned potential PET-MAD, with a rough term for long-range fields (132 atoms): 1,174 s on 16 vCPUs (Intel Xeon).", "r²SCAN+rVV10 elastic band of a clean wall in our DFT code, with starts or steps proposed by the learned potential PET-MAD and a rough term for long-range fields, 3 runs (132 atoms): 5,002 to 13,170 s each on 16 vCPUs (AMD EPYC, Intel Xeon).", "PBEsol relaxation of a clean wall in our DFT code, with starts or steps proposed by the learned potential PET-MAD, 4 runs (132 atoms): 174 to 484 s each on 16 vCPUs (AMD EPYC, AMD EPYC 9755).", "PBEsol elastic band of a clean wall in our DFT code, with starts or steps proposed by the learned potential PET-MAD and a rough term for long-range fields, 2 runs (132 atoms): 3,642 to 3,755 s each on 16 vCPUs (AMD EPYC, AMD EPYC 9755).", "r²SCAN+rVV10 single points in our DFT code, with a search for lower electronic states (132 atoms): 1,159 s on 16 vCPUs (AMD EPYC 9755).", "LDA relaxation of the unit cell in our DFT code, with starts or steps proposed by the learned potential PET-MAD, and its Berry phases, 2 runs (12 atoms): 42 to 68 s each on 8 vCPUs (AMD EPYC).", "LDA single points in our DFT code, with a search for lower electronic states (132 atoms): 207 s on 16 vCPUs (Intel Xeon 6975P-C).", "HSE06 relaxation of the unit cell in our DFT code, with starts or steps proposed by the learned potential PET-MAD, 2 runs (12 atoms): 51 to 67 s each on 8 vCPUs (AMD EPYC, Intel Xeon).", "HSE06 single points in our DFT code, with a search for lower electronic states (132 atoms): 98 s on one H100.", "r²SCAN relaxation of the unit cell in our DFT code, with starts or steps proposed by the learned potential PET-MAD, and its Berry phases, 2 runs (12 atoms): 49 to 66 s each on 8 vCPUs (AMD EPYC).", "r²SCAN relaxations and elastic bands of a clean wall in our DFT code, with starts or steps proposed by the learned potential PET-MAD and a rough term for long-range fields (132 atoms): 7,825 s on 16 vCPUs (AMD EPYC).", "r²SCAN relaxation of a clean wall in our DFT code, with starts or steps proposed by the learned potential PET-MAD, 2 runs (132 atoms): 307 to 350 s each on 16 vCPUs (AMD EPYC 9755).", "r²SCAN elastic band of a clean wall in our DFT code, with starts or steps proposed by the learned potential PET-MAD and a rough term for long-range fields (132 atoms): 4,446 s on 16 vCPUs (AMD EPYC 9755).", "r²SCAN single points in our DFT code, with a search for lower electronic states (132 atoms): 1,224 s on 16 vCPUs (AMD EPYC 9755).", "PBEsol single points in our DFT code, with a search for lower electronic states (132 atoms): 369 s on 16 vCPUs (AMD EPYC 9755)."]}